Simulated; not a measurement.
{"formula": "BaCaSn", "space_group": "P4/nmm", "property": "elastic stiffness", "method": {"name": "r²SCAN, from the stresses under strains of about 1% with the atoms relaxed, at 0 K", "program": "dft", "known_error": "In our tests of r²SCAN on semiconductors and insulators without moments, the bulk modulus was typically 6% from the measured one (167 crystals), and the shear modulus 4%, mostly too high (57). The strained cells have tetrahedra with Blöchl's correction."}, "notes": ["The constants are the independent ones, in Voigt's notation, with x along a and y in the plane of a and b.", "The first three moduli are a polycrystal's, as Hill's means of Reuss's and Voigt's bounds, and they give the sound speeds and the Debye temperature. The hydrostatic bulk modulus is a single crystal's, in the limit of zero pressure. The minimum conductivity is Cahill's estimate of what vibrations alone would carry in the same solid fully disordered, at high temperature, and isn't the crystal's.", "An elastically stable crystal can still have unstable vibrations.", "The values leave out spin–orbit coupling.", "The remaining notes are on the crystal's structure and ground state.", "With spin–orbit coupling a gap in r²SCAN is usually too narrow, so it needn't be nearer the real one than the gap without."], "caution": "The crystal's structure or ground state is in some doubt; see the notes after the results.", "structure": {"origin_choice": 2, "cell": {"a": 5.272, "c": 8.415}, "sites": [["Ba", "2c", 0.25, 0.25, 0.3555], ["Ca", "2a", 0.75, 0.25, 0], ["Sn", "2c", 0.25, 0.25, 0.7759]], "relaxed_in": "r²SCAN", "starting_structure": "a calculated one from the Alexandria database"}, "values": {"bulk_modulus_GPa": 28.5, "shear_modulus_GPa": 17.1, "young_modulus_GPa": 42.8, "poisson_ratio": 0.25, "elastically_stable": true, "elastic_constants_GPa": {"C11": 56.5, "C12": 6.5, "C13": 20.7, "C33": 48.3, "C44": 14.6, "C66": 21.6}, "density_g_per_cm3": 4.2, "hydrostatic_bulk_modulus_GPa": 28.4, "bulk_modulus_bounds_GPa": [28.4, 28.6], "shear_modulus_bounds_GPa": [16.6, 17.7], "universal_anisotropy_index": 0.35, "bulk_over_shear_modulus": 1.66, "young_moduli_along_x_y_z_GPa": [47.5, 47.5, 34.7], "linear_compressibilities_along_x_y_z_per_TPa": [12.6, 12.6, 9.88], "longitudinal_sound_speed_km_per_s": 3.5, "transverse_sound_speed_km_per_s": 2.02, "mean_sound_speed_km_per_s": 2.24, "debye_temperature_K": 197, "minimum_lattice_thermal_conductivity_W_per_m_K": 0.36}, "ground_state": {"method": "r²SCAN", "program": "dft", "energy_above_hull_meV_per_atom": 11, "magnetic_order": "none"}, "notes_on_the_results": {"notes": ["The remaining notes are on the crystal's structure and ground state.", "The crystal lies 11 meV per atom above another structure of this formula, one from the Materials Project in space group Pnma.", "In r²SCAN, a gap as narrow as this crystal's is often half the real one, or less."]}, "run_times": {"this_property": ["r²SCAN relaxation in a fixed cell for the elastic constants, 4 runs (6 atoms, 1,352 k-points, 4 steps): 27 to 70 s each on 16 vCPUs (Intel Xeon), summing to 2.8 min."]}}